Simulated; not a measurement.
{"series": "Monolayers with Ni as an interstitial", "what_changes": "the host", "about": "These values are gathered from the members' own records, and the series may have further members that aren't given here. A pair of members is compared in the methods that have both. The methods disagree on it if two put it in opposite orders, each by more than any stated margin, and it's otherwise too close to tell if one is within that margin. Signs are counted likewise. A percentage is null where the mean size is within the margin. Agreement between methods doesn't show that they're right.", "quantities": [{"quantity": "the neutral defect's formation energy, with every element from its own phase, in eV", "methods_and_checks": ["Plane-wave DFT, of single defects or pairs in free-standing monolayers, in cells of 72 to 252 sites at Γ, with no spin–orbit coupling. Each charge's lowest shape and spin was searched for, and charged cells are corrected to a lone defect. HSE06, r²SCAN+rVV10 and rev-vdW-DF2 are relaxed on their own lattices. The screened hybrid, whose exact exchange follows the sheet's screening, is a single point on HSE06's structure. X_Y is X on a site of Y, v a vacancy, ad an adatom and i an interstitial. The levels missed their lab check, by about 15% of the gap against 12 that were measured on substrates, and ordered those no better than chance. HSE06's type of doping was right in 24 of 26 cases. No formation energy was checked against a measurement."]}, {"quantity": "the (+1/0) level, in eV above the middle of each method's own gap", "methods_and_checks": ["Plane-wave DFT, of single defects or pairs in free-standing monolayers, in cells of 72 to 252 sites at Γ, with no spin–orbit coupling. Each charge's lowest shape and spin was searched for, and charged cells are corrected to a lone defect. HSE06, r²SCAN+rVV10 and rev-vdW-DF2 are relaxed on their own lattices. The screened hybrid, whose exact exchange follows the sheet's screening, is a single point on HSE06's structure. X_Y is X on a site of Y, v a vacancy, ad an adatom and i an interstitial. The levels missed their lab check, by about 15% of the gap against 12 that were measured on substrates, and ordered those no better than chance. HSE06's type of doping was right in 24 of 26 cases. No formation energy was checked against a measurement."]}, {"quantity": "the (0/-1) level, in eV above the middle of each method's own gap", "methods_and_checks": ["Plane-wave DFT, of single defects or pairs in free-standing monolayers, in cells of 72 to 252 sites at Γ, with no spin–orbit coupling. Each charge's lowest shape and spin was searched for, and charged cells are corrected to a lone defect. HSE06, r²SCAN+rVV10 and rev-vdW-DF2 are relaxed on their own lattices. The screened hybrid, whose exact exchange follows the sheet's screening, is a single point on HSE06's structure. X_Y is X on a site of Y, v a vacancy, ad an adatom and i an interstitial. The levels missed their lab check, by about 15% of the gap against 12 that were measured on substrates, and ordered those no better than chance. HSE06's type of doping was right in 24 of 26 cases. No formation energy was checked against a measurement."], "members": [{"member": "Ni_i in MoS₂", "note": "Its atoms didn't stay as named."}, {"member": "Ni_i in WS₂", "note": "Its atoms didn't stay as named."}, {"member": "Ni_i in WSe₂", "note": "HSE06's gap is 2.08 eV. At the charge 0 the same atoms were 0.4 eV lower as another defect, in HSE06, which isn't counted.", "HSE06": 1.03, "screened hybrid": 1.02, "r²SCAN+rVV10": 0.97, "rev-vdW-DF2": 0.92}, {"member": "Ni_i in MoSe₂", "note": "HSE06's gap is 1.98 eV. At the charge 0 the same atoms were 0.6 eV lower as another defect, in HSE06, which isn't counted.", "HSE06": 0.86, "screened hybrid": 0.89, "r²SCAN+rVV10": 0.86, "rev-vdW-DF2": 0.84}, {"member": "Ni_i in MoTe₂", "note": "HSE06's gap is 1.57 eV.", "HSE06": 0.62, "screened hybrid": 0.67, "r²SCAN+rVV10": 0.64, "rev-vdW-DF2": 0.67}, {"member": "Ni_i in InSe", "note": "No such level was found in or near the gap."}, {"member": "Ni_i in HfSe₂", "note": "No such level was found in or near the gap."}, {"member": "Ni_i in PtSe₂", "note": "HSE06's gap is 1.98 eV.", "HSE06": 0.45, "screened hybrid": 0.49, "r²SCAN+rVV10": 0.49, "rev-vdW-DF2": 0.54}, {"member": "Ni_i in PtS₂", "note": "HSE06's gap is 2.69 eV.", "HSE06": 0.64, "screened hybrid": 0.61, "r²SCAN+rVV10": 0.62, "rev-vdW-DF2": 0.65}, {"member": "Ni_i in SnS₂", "note": "No such level was found in or near the gap."}, {"member": "Ni_i in SnSe₂", "note": "No such level was found in or near the gap."}, {"member": "Ni_i in GaSe", "note": "HSE06's gap is 2.85 eV.", "HSE06": 1.56, "screened hybrid": 1.57, "r²SCAN+rVV10": 1.35}, {"member": "Ni_i in GaS", "note": "HSE06's gap is 3.24 eV.", "HSE06": 1.69, "screened hybrid": 1.71, "r²SCAN+rVV10": 1.51, "rev-vdW-DF2": 1.38}, {"member": "Ni_i in GaTe", "note": "HSE06's gap is 2.17 eV. At the charge -1 the carrier is lower when spread over the cell in r²SCAN+rVV10, where a higher state that holds it is counted.", "HSE06": 1.34, "screened hybrid": 1.3, "r²SCAN+rVV10": 1.3, "rev-vdW-DF2": 1.19}, {"member": "Ni_i in WTe₂", "note": "HSE06's gap is 1.53 eV.", "HSE06": 0.77, "screened hybrid": 0.77, "r²SCAN+rVV10": 0.72}], "agreement": {"margin": 0.1, "all methods": {"on_each_member's_sign": {"agree": 9, "disagree": 0}, "on_each_pair's_order": {"agree": 30, "disagree": 0, "too_close_to_tell": 6}}, "screened hybrid against HSE06": {"on_each_member's_sign": {"agree": 9, "disagree": 0}, "on_each_pair's_order": {"agree": 33, "disagree": 0, "too_close_to_tell": 3}, "mean_difference": 0.00778, "mean_absolute_difference_as_percent_of_the_mean_size": 2.6, "mean_absolute_difference_in_changes_between_members_as_percent_of_their_mean_size": 7.1}, "r²SCAN+rVV10 against HSE06": {"on_each_member's_sign": {"agree": 9, "disagree": 0}, "on_each_pair's_order": {"agree": 31, "disagree": 0, "too_close_to_tell": 5}, "mean_difference": -0.0556, "mean_absolute_difference_as_percent_of_the_mean_size": 6.9, "mean_absolute_difference_in_changes_between_members_as_percent_of_their_mean_size": 18.5}, "rev-vdW-DF2 against HSE06": {"on_each_member's_sign": {"agree": 7, "disagree": 0}, "on_each_pair's_order": {"agree": 19, "disagree": 0, "too_close_to_tell": 2}, "mean_difference": -0.0629, "mean_absolute_difference_as_percent_of_the_mean_size": 11.2, "mean_absolute_difference_in_changes_between_members_as_percent_of_their_mean_size": 31.0}}}]}